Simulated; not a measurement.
{"material": "amorphous SiO₂/largely crystalline HfO₂ with an oxide layer of 50% Al and 50% Ta", "family": "dipole layers between amorphous silica and largely crystalline hafnia", "design": {"dopant": "Ta", "codopant": "Al", "share": 50}, "added_cations_1e14_per_cm2": {"Al": 3.63, "Ta": 3.63}, "method": "Learned potentials made this structure. NEP89 quenched the two films, and PET-MAD relaxed them, and then, with every mass set to 25 u, melted the middle of the stack at 5000 K, held it at 3200 K for 4.5 ps, cooled it to 1400 K in 9 ps and then to 100 K, and relaxed it. r²SCAN at 500 eV (PAW, Γ point, dipole correction) then relaxed it for up to 12 steps, towards 0.12 eV/Å. Atoms tagged 0 stayed where the potentials put them, and those tagged 2 moved as one body. The undoped stacks' and crystalline oxides' values were calculated beforehand in the DFT code, with the same PAW files. A threshold shift is the vacuum step of a blank, which is the same stack with a layer of HfO₂, less this stack's.", "check_against_measurements": "This method missed its check: for six elements, differences between mean shifts were 0.32 V off, where 0.25 was allowed and predicting no change gives 0.44. That supports a large change's direction, and not its size. The other quantities are unchecked. Measured with Al alone, in other stacks: +40 mV for each 10¹⁴/cm² (Suarez-Segovia et al., IEEE Electron Device Letters), and +0.12 V for 0.56 nm of its oxide (Zheng et al., IEEE Transactions on Electron Devices, 2022).", "limits": "There is no silicon channel, gate metal or fixed charge, and the layer was put at the interface by hand. The potentials have no explicit long-range electrostatics. PET-MAD's energies favour large dipoles more than r²SCAN's do, so it probably exaggerates differences between layers. The slab's free faces can set its gap. The melt's height is fixed by an assumed volume for each oxide, which the added thickness mostly repeats.", "note": "This is one small glass. Its step scatters from glass to glass by 0.6 to 1.2 V, depending on the layer, so only the mean of many is a prediction. A state's shares are as the DFT code divides it among the atoms, and another division would give other shares.", "zero_of_the_shifts": "The blank only adds HfO₂ to HfO₂, which should shift nothing, yet its vacuum step lies 0.26 ± 0.05 V from that of the stack with no layer, for an unknown cause. So the zero of these shifts is unsure by about that much, and those from the blank were mostly more negative than the measured ones.", "threshold_shift_of_all_cells_V": {"mean": 0.101, "standard_error": 0.066, "cells": 125, "mean_from_the_stack_with_no_layer": 0.368}, "r2SCAN": {"vacuum_step_hafnia_less_silica_eV": -0.173, "slab_gap_eV": 4.193, "highest_filled_state_shares": {"Si": 0.0, "O": 0.96, "Hf": 0.04, "Ta": 0.0, "Al": 0.0}, "lowest_empty_state_shares": {"Si": 0.02, "O": 0.39, "Hf": 0.1, "Ta": 0.48, "Al": 0.02}, "threshold_shift_V": -1.22, "largest_force_left_eV_per_angstrom": 0.074, "dopants": {"Al": {"effective_coordination_number": 3.71, "oxygen_bond_angstrom": 1.757, "share_of_its_oxygens_on_Si": 0.0, "share_of_its_oxygens_on_Hf": 0.27}, "Ta": {"effective_coordination_number": 4.55, "oxygen_bond_angstrom": 1.907, "share_of_its_oxygens_on_Si": 0.0, "share_of_its_oxygens_on_Hf": 0.58}}, "Si_O_Si_bridges": 48, "oxygens_on_one_Si": 0, "O_O_bonds": 0}, "structure_from_the_learned_potentials": {"cell_angstrom": [10.5, 10.5, 29.0], "elements": "Si O O O O O O O O O Si Si O Si O O O O O Si O O Si Si Si O O Si O O O O O Si Si Si Si O O O Si O Si O O Si O Si O O O O O O O Si Si O O Si O Si Si O O Si O O O O O Si Hf Hf O Hf Hf O O O Hf O Hf O O O O O O O O O O O Hf Hf O O O O O O O O O O O Hf O O O Hf O Hf Hf O Hf O O Hf O Hf Hf O O Hf O O Hf O O Hf Hf O Hf O O O Hf O Hf O O Hf Ta Ta O O O O O O Al Al O Al Ta O O O Al O O Ta O O O O", "tags": "010010000000111110100001100110100011110101010110101010110010011000011110111212122212222222211122112221121221121212111212122211122111212111121221111111111111111111111111", "positions_angstrom": [[1.001, 0.464, 6.166], [0.801, 9.335, 9.91], [0.733, 9.462, 5.539], [10.414, 1.648, 5.824], [2.7, 8.964, 11.789], [9.079, 9.995, 8.503], [3.467, 5.588, 7.378], [7.79, 6.24, 5.178], [2.524, 7.428, 5.553], [0.857, 7.606, 7.49], [3.625, 1.691, 6.629], [9.263, 5.832, 5.76], [9.127, 1.888, 12.218], [4.151, 9.604, 11.532], [5.394, 4.309, 14.228], [7.629, 4.093, 12.115], [7.136, 6.621, 11.494], [1.061, 4.887, 7.727], [0.613, 0.097, 12.181], [0.24, 6.236, 8.12], [2.949, 3.075, 7.116], [9.174, 3.035, 7.857], [0.988, 7.881, 5.888], [8.049, 5.343, 11.167], [2.336, 3.779, 11.151], [4.939, 6.402, 5.229], [7.831, 2.153, 5.8], [0.07, 1.507, 11.535], [0.358, 6.414, 9.708], [4.55, 7.909, 7.31], [4.9, 1.868, 10.031], [6.599, 3.22, 7.857], [0.977, 0.293, 7.771], [2.572, 4.368, 7.99], [7.713, 2.513, 11.694], [0.044, 10.453, 9.017], [0.511, 6.258, 11.317], [7.406, 9.007, 10.358], [10.41, 6.859, 5.168], [5.32, 8.542, 11.962], [3.802, 6.824, 6.345], [7.77, 2.361, 10.081], [9.294, 2.764, 6.234], [8.027, 4.838, 9.616], [5.089, 1.95, 5.962], [6.341, 7.878, 10.884], [2.678, 3.956, 9.565], [7.906, 3.385, 8.834], [1.152, 2.727, 11.588], [3.947, 0.714, 7.863], [4.164, 0.571, 12.228], [9.305, 6.053, 7.384], [10.352, 1.251, 9.954], [6.349, 5.993, 7.34], [1.768, 5.26, 11.605], [4.755, 1.975, 11.648], [7.565, 9.588, 8.833], [6.233, 4.165, 5.403], [0.447, 7.795, 11.952], [6.339, 5.727, 5.733], [6.504, 0.295, 8.608], [4.969, 0.563, 9.077], [1.137, 9.214, 11.486], [2.498, 0.951, 5.718], [7.126, 8.416, 7.814], [6.422, 2.822, 6.27], [9.533, 4.225, 5.508], [9.519, 5.744, 11.701], [5.575, 7.228, 9.614], [3.711, 3.224, 11.875], [4.418, 9.811, 9.943], [5.906, 7.376, 8.045], [1.747, 2.76, 19.737], [8.871, 2.74, 19.749], [10.415, 5.252, 16.392], [8.872, 7.079, 23.403], [5.297, 8.135, 19.761], [1.868, 8.333, 21.819], [3.695, 9.458, 20.157], [1.871, 0.359, 22.014], [3.62, 9.746, 22.303], [5.37, 8.334, 21.821], [7.174, 5.409, 18.53], [0.124, 5.929, 23.827], [3.62, 3.122, 23.774], [8.871, 5.607, 22.017], [0.121, 8.369, 23.776], [5.369, 3.083, 21.818], [7.116, 3.121, 23.773], [7.12, 8.372, 23.779], [3.622, 0.682, 23.827], [0.128, 1.63, 20.046], [2.442, 4.307, 14.73], [8.876, 1.313, 18.244], [3.621, 4.494, 22.303], [0.121, 9.744, 22.305], [3.422, 1.656, 19.418], [3.642, 6.92, 20.005], [0.121, 3.121, 23.772], [7.12, 0.682, 23.832], [1.871, 3.084, 21.818], [7.129, 9.509, 20.146], [1.99, 9.681, 18.245], [3.621, 5.932, 23.83], [1.276, 1.842, 17.787], [8.87, 8.334, 21.821], [5.372, 0.358, 22.013], [0.124, 0.213, 18.323], [3.473, 4.144, 20.192], [5.37, 5.608, 22.014], [0.349, 6.064, 13.802], [7.12, 9.744, 22.307], [6.894, 5.304, 16.494], [1.872, 7.079, 23.401], [5.222, 2.654, 19.686], [7.058, 1.727, 19.947], [7.12, 0.28, 18.426], [8.87, 0.357, 22.018], [5.472, 9.337, 18.101], [5.371, 1.829, 23.401], [7.0, 6.96, 19.849], [8.87, 1.83, 23.403], [5.37, 7.079, 23.403], [7.119, 5.933, 23.827], [5.115, 6.817, 17.951], [3.778, 0.16, 17.757], [7.44, 4.279, 20.183], [0.121, 0.682, 23.828], [1.872, 1.831, 23.401], [8.899, 6.536, 18.282], [10.281, 10.175, 16.402], [1.945, 8.185, 19.67], [7.119, 4.495, 22.302], [0.105, 4.248, 20.099], [0.122, 4.495, 22.302], [3.763, 4.333, 16.719], [0.031, 9.475, 20.029], [0.182, 7.024, 19.954], [8.847, 8.03, 19.719], [1.873, 5.609, 22.011], [0.184, 5.596, 18.491], [3.617, 8.373, 23.773], [8.87, 3.083, 21.819], [3.597, 5.405, 18.579], [7.124, 4.761, 14.785], [8.622, 9.375, 16.01], [6.281, 1.998, 12.25], [1.847, 4.138, 18.168], [8.909, 3.933, 18.032], [4.008, 9.396, 16.128], [6.949, 8.149, 15.957], [9.172, 8.637, 14.322], [4.04, 4.993, 15.087], [9.462, 7.06, 13.716], [7.472, 0.256, 16.231], [0.795, 4.864, 14.893], [2.269, 3.011, 16.49], [4.389, 6.697, 15.223], [1.936, 6.682, 18.162], [5.422, 4.304, 18.632], [9.519, 3.64, 16.397], [8.635, 9.173, 18.036], [5.46, 1.387, 18.044], [5.166, 7.963, 16.362], [7.99, 6.173, 13.977], [3.317, 1.545, 16.268], [0.506, 3.062, 15.538], [8.349, 3.4, 15.127]]}, "structure_after_r2SCAN": {"cell_angstrom": [10.5, 10.5, 29.0], "elements": "Si O O O O O O O O O Si Si O Si O O O O O Si O O Si Si Si O O Si O O O O O Si Si Si Si O O O Si O Si O O Si O Si O O O O O O O Si Si O O Si O Si Si O O Si O O O O O Si Hf Hf O Hf Hf O O O Hf O Hf O O O O O O O O O O O Hf Hf O O O O O O O O O O O Hf O O O Hf O Hf Hf O Hf O O Hf O Hf Hf O O Hf O O Hf O O Hf Hf O Hf O O O Hf O Hf O O Hf Ta Ta O O O O O O Al Al O Al Ta O O O Al O O Ta O O O O", "tags": "010010000000111110100001100110100011110101010110101010110010011000011110111212122212222222211122112221121221121212111212122211122111212111121221111111111111111111111111", "positions_angstrom": [[1.001, 0.464, 6.166], [0.753, 9.286, 9.927], [0.733, 9.462, 5.539], [10.414, 1.648, 5.824], [2.705, 8.909, 11.733], [9.079, 9.995, 8.503], [3.467, 5.588, 7.378], [7.79, 6.24, 5.178], [2.524, 7.428, 5.553], [0.857, 7.606, 7.49], [3.625, 1.691, 6.629], [9.263, 5.832, 5.76], [9.145, 1.867, 12.205], [4.18, 9.53, 11.505], [6.422, 4.688, 14.69], [7.649, 4.078, 12.096], [7.347, 6.642, 11.508], [1.061, 4.887, 7.727], [0.632, 0.073, 12.176], [0.24, 6.236, 8.12], [2.949, 3.075, 7.116], [9.174, 3.035, 7.857], [0.988, 7.881, 5.888], [8.176, 5.296, 11.187], [2.382, 3.748, 11.144], [4.939, 6.402, 5.229], [7.831, 2.153, 5.8], [0.094, 1.498, 11.539], [0.364, 6.473, 9.702], [4.55, 7.909, 7.31], [4.888, 1.829, 10.035], [6.599, 3.22, 7.857], [0.977, 0.293, 7.771], [2.572, 4.368, 7.99], [7.728, 2.513, 11.691], [0.046, 10.435, 9.023], [0.562, 6.19, 11.285], [7.425, 9.015, 10.358], [10.41, 6.859, 5.168], [5.345, 8.464, 11.93], [3.802, 6.824, 6.345], [7.777, 2.349, 10.072], [9.294, 2.764, 6.234], [8.067, 4.832, 9.611], [5.089, 1.95, 5.962], [6.437, 7.824, 10.898], [2.706, 3.924, 9.549], [7.906, 3.385, 8.834], [1.195, 2.702, 11.577], [3.947, 0.714, 7.863], [4.195, 0.497, 12.208], [9.305, 6.053, 7.384], [10.39, 1.235, 9.957], [6.349, 5.993, 7.34], [1.864, 5.257, 11.555], [4.778, 1.918, 11.652], [7.565, 9.588, 8.833], [6.233, 4.165, 5.403], [0.446, 7.734, 12.032], [6.339, 5.727, 5.733], [6.504, 0.295, 8.608], [4.967, 0.535, 9.075], [1.137, 9.183, 11.493], [2.498, 0.951, 5.718], [7.126, 8.416, 7.814], [6.422, 2.822, 6.27], [9.533, 4.225, 5.508], [9.71, 5.438, 11.68], [5.665, 7.171, 9.625], [3.745, 3.18, 11.88], [4.433, 9.76, 9.916], [5.906, 7.376, 8.045], [2.891, 3.127, 20.166], [10.001, 3.072, 20.172], [11.525, 5.642, 16.8], [10.001, 7.418, 23.824], [6.411, 8.504, 20.177], [2.998, 8.673, 22.239], [4.822, 9.797, 20.608], [3.001, 0.698, 22.434], [4.75, 10.085, 22.723], [6.5, 8.673, 22.241], [8.291, 5.763, 18.947], [1.253, 6.269, 24.247], [4.75, 3.462, 24.194], [10.0, 5.946, 22.438], [1.25, 8.708, 24.196], [6.499, 3.422, 22.238], [8.246, 3.461, 24.194], [8.25, 8.711, 24.199], [4.752, 1.022, 24.248], [1.288, 1.986, 20.483], [3.462, 4.789, 15.117], [10.023, 1.59, 18.731], [4.75, 4.834, 22.723], [1.25, 10.083, 22.726], [4.563, 2.028, 19.828], [4.77, 7.265, 20.431], [1.251, 3.46, 24.192], [8.249, 1.021, 24.252], [3.001, 3.423, 22.238], [8.25, 9.849, 20.561], [3.164, 10.067, 18.689], [4.751, 6.271, 24.25], [2.398, 2.236, 18.205], [9.999, 8.673, 22.241], [6.502, 0.697, 22.434], [1.317, 0.592, 18.757], [4.622, 4.502, 20.603], [6.499, 5.948, 22.434], [1.086, 6.22, 14.057], [8.25, 10.084, 22.728], [8.048, 5.848, 16.872], [3.002, 7.418, 23.821], [6.366, 3.033, 20.098], [8.178, 2.07, 20.36], [8.236, 0.629, 18.843], [9.999, 0.697, 22.438], [6.556, 9.718, 18.501], [6.501, 2.168, 23.821], [8.1, 7.295, 20.259], [10.0, 2.169, 23.823], [6.5, 7.418, 23.824], [8.249, 6.272, 24.248], [6.208, 7.21, 18.353], [4.903, 0.597, 18.118], [8.538, 4.607, 20.589], [1.251, 1.021, 24.248], [3.001, 2.17, 23.821], [10.03, 6.854, 18.741], [11.4, 10.457, 16.887], [3.078, 8.539, 20.094], [8.249, 4.834, 22.723], [1.218, 4.595, 20.501], [1.251, 4.834, 22.722], [4.824, 4.757, 17.102], [1.13, 9.817, 20.404], [1.316, 7.375, 20.38], [9.951, 8.373, 20.135], [3.003, 5.948, 22.431], [1.328, 5.966, 18.921], [4.746, 8.712, 24.193], [9.999, 3.423, 22.239], [4.73, 5.781, 18.994], [8.137, 5.231, 15.175], [9.718, 9.741, 16.436], [6.303, 1.956, 12.236], [2.972, 4.516, 18.593], [9.977, 4.242, 18.415], [5.107, 9.838, 16.505], [7.974, 8.609, 16.241], [10.28, 8.928, 14.765], [5.065, 5.433, 15.49], [10.354, 7.4, 14.005], [8.646, 0.683, 16.635], [1.784, 5.237, 15.232], [3.324, 3.444, 16.884], [5.448, 7.121, 15.629], [3.063, 7.064, 18.583], [6.542, 4.66, 18.989], [10.571, 4.06, 16.771], [9.582, 9.414, 18.399], [6.594, 1.766, 18.443], [6.241, 8.389, 16.768], [8.819, 6.576, 14.09], [4.411, 2.008, 16.65], [1.558, 3.443, 15.929], [9.42, 3.914, 15.462]]}, "run_times": ["melt and quench of 2 cells with the learned potential PET-MAD, 64 runs (168 atoms): 2,241 to 5,120 s each on 4 vCPUs (AMD EPYC, Intel Xeon).", "r²SCAN relaxation, 128 runs (168 atoms): 85 to 1,260 s each on 16 vCPUs (AMD EPYC, Intel Xeon).", "HSE06 single point, 3 runs (168 atoms): 426 to 1,190 s each on 16 vCPUs (AMD EPYC, Intel Xeon)."]}